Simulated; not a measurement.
{"formula": "Tl2CaInCl5", "space_group": "Cmc2_1", "property": "relaxed structure and formation energy", "method": {"name": "r²SCAN+rVV10", "program": "our DFT code"}, "notes": ["The values with spin–orbit coupling rest on a further run, with no atom moved. All the others leave it out. In our tests on six compounds, our DFT code and VASP differed by 0.01 eV per atom on average in the coupling's effect on the formation energy.", "The hull is built from a list of measured and predicted phases of these elements, in the same method. Most of those were relaxed by a learned potential and then loosely by DFT, which in a few left the potential's cell as it was.", "Without spin–orbit coupling, which lowers free atoms of Tl, Pb, Bi and Po, the cohesive energy is too high.", "A label such as Tl1 counts that element's sites, in the structure's order.", "The formation energy is relative to hcp Tl, fcc Ca, fcc In and Cl₂ molecules.", "Our list of phases has no other structure of this formula, so none was compared.", "Without spin–orbit coupling, the gap in r²SCAN+rVV10 of a halide of Tl or Pb is typically about 10% too narrow."], "structure": {"cell": {"a": 4.057, "b": 17.555, "c": 16.504}, "sites": [["Tl", "4a", 0, 0.0323, 0], ["Tl", "4a", 0, 0.1749, 0.4119], ["Ca", "4a", 0, 0.2765, 0.6323], ["In", "4a", 0, 0.4323, 0.2327], ["Cl", "4a", 0, 0.1195, 0.6089], ["Cl", "4a", 0, 0.2128, 0.02], ["Cl", "4a", 0, 0.2427, 0.2391], ["Cl", "4a", 0, 0.4315, 0.6397], ["Cl", "4a", 0, 0.4463, 0.8844]], "relaxed_in": "r²SCAN+rVV10", "before_relaxation": {"source": "a calculated one from the Alexandria database", "space_group": "Cmc2_1", "cell": {"a": 4.203, "b": 17.932, "c": 16.817}, "sites": [["Tl", "4a", 0, 0.0494, 0], ["Tl", "4a", 0, 0.1617, 0.4013], ["Ca", "4a", 0, 0.261, 0.6273], ["In", "4a", 0, 0.4418, 0.2211], ["Cl", "4a", 0, 0.1077, 0.6015], ["Cl", "4a", 0, 0.2303, 0.0165], ["Cl", "4a", 0, 0.2567, 0.233], ["Cl", "4a", 0, 0.4132, 0.6342], ["Cl", "4a", 0, 0.4599, 0.8884]]}}, "values": {"formation_energy_eV_per_atom": -1.636, "energy_above_hull_meV_per_atom": 84, "cohesive_energy_eV_per_atom": 3.43, "band_gap_eV": 2.88, "gap_is_direct": true, "least_direct_gap_eV": 2.88, "density_g_per_cm3": 4.19, "volume_Å3_per_atom": 32.65, "magnetic_order": "none", "formation_energy_with_spin_orbit_eV_per_atom": -1.596, "band_gap_with_spin_orbit_eV": 2.8, "least_direct_gap_with_spin_orbit_eV": 2.81, "dimensions_of_bonding": 3, "is_polar": true, "nearest_neighbours_Å": {"Ca–Cl": 2.71, "In–Cl": 2.84, "Tl–Cl": 2.97}, "neighbours": {"Tl1 and Tl2": "6 Cl at 2.97 to 3.39 Å", "Ca": "6 Cl at 2.71 to 2.78 Å [CaCl₆ octahedron, angles 84 to 97°]", "In": "5 Cl at 2.84 to 3.33 Å", "Cl1": "1 Ca at 2.78 Å, 2 In at 3.02 Å and 2 Tl at 3.21 and 3.39 Å", "Cl2": "2 Ca at 2.75 Å (95° apart) and 3 Tl (1 at 3.19 and 2 at 3.34 Å)", "Cl3": "2 Ca at 2.71 Å (97° apart), 1 Tl at 3.09 Å and 1 In at 3.33 Å", "Cl4": "1 Ca at 2.72 Å, 1 In at 2.84 Å and 2 Tl at 3.14 Å", "Cl5": "4 Tl (2 at 2.97 and 2 at 3.17 Å) and 1 In at 3.29 Å"}, "shortest_distances_of_other_pairs_Å": {"Tl–Tl": 3.92}, "lowest_mixture_of_other_formulas": [{"formula": "TlCaCl3", "space_group": "Cmcm", "share_of_atoms": 0.556, "formation_energy_eV_per_atom": -2.191, "structure_is_from": "the Materials Project"}, {"formula": "Tl3InCl6", "space_group": "P4_2/m", "share_of_atoms": 0.37, "formation_energy_eV_per_atom": -1.358, "structure_is_by_analogy": true}, {"formula": "In", "share_of_atoms": 0.074}], "energy_above_that_mixture_meV_per_atom": 84}, "notes_on_the_results": {"notes": ["DFT reaches this structure both by itself and after a learned potential has taken the relaxation's first steps. No distortion of lower symmetry was looked for, except any that an order of spins or orbitals brings, so the crystal may be unstable against one.", "Through its 6 Cl, Tl1 shares a face with 1 Tl, edges with 2 Tl, 2 Ca and 2 In, and corners with 4 Tl (Tl–Cl–Tl 122 to 133°), 1 Ca and 2 In. Through its 6 Cl, Tl2 shares faces with 1 Tl and 1 Ca, edges with 2 Tl, and corners with 4 Tl (Tl–Cl–Tl 122 to 133°), 4 Ca and 5 In. Through its 6 Cl, Ca shares a face with 1 Tl, edges with 2 Tl, 2 Ca and 2 In, and corners with 5 Tl and 1 In. Through its 5 Cl, In shares edges with 2 Tl and 2 Ca, and corners with 7 Tl, 1 Ca and 2 In (In–Cl–In 84°).", "No moments survive from a start with parallel spins.", "The band gap is direct, at a point near k = (0.5, 0, 0). The conduction bands are as low at the zone-boundary point k = (0.5, 0.5, 0), to within 0.01 eV. Here k is in the reciprocal axes of the conventional cell."], "on_the_method": {"known_error": "On compounds with a large volume per atom in our tests, it missed measured formation enthalpies by 0.06 eV per atom and volumes by 1.7% on average. Its competing phases and elements may have used any of our builds. Put on one zero, their energies agreed within 0.13 meV per atom in nine of ten, but about one magnetic run in fifty ended in another state."}}, "run_times": {"relaxation_and_ground_state": ["The learned potential PET-MAD, first guess at the structure, which DFT may not use (18 atoms): 16 s on 4 vCPUs (AMD EPYC).", "Our DFT code, r²SCAN+rVV10 single point, 3 runs (18 atoms): from 14 s (12 k-points) to 44 s (20 k-points, spin-polarised) on 4 vCPUs (Intel Xeon), summing to 1.7 min.", "Our DFT code, r²SCAN+rVV10 relaxation, 3 runs (18 atoms): from 17 s (80 k-points, 2 steps) to 36 s (12 k-points, 10 steps) on 16 vCPUs (Intel Xeon), summing to 84 s.", "Our DFT code, r²SCAN+rVV10 single point with band energies (18 atoms, 20 k-points, bands at 30 k-points): 14 s on 16 vCPUs (AMD EPYC).", "Our DFT code, r²SCAN+rVV10 single point with band energies, 2 runs (18 atoms, 20 k-points): 32 s (bands at 9 k-points) and 32 s (bands at 7 k-points) on 4 vCPUs (Intel Xeon).", "Our DFT code, r²SCAN+rVV10+SOC single point with band energies (18 atoms, 12 k-points, bands at 12 k-points): 14 s on 16 vCPUs (AMD EPYC).", "Together these used 42 vCPU-minutes."]}}